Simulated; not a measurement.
{"material": "amorphous B₅₂Al₄₈ oxide", "family": "silicate glasses and oxynitrides", "design": {"base": "B", "second": "Al", "second_percent": 48, "third": null, "third_percent": 0, "fourth": null, "fourth_percent": 0, "nitrogen": 0}, "nominal_atomic_percent": {"Al": 19.2, "B": 20.8, "O": 60.0}, "method": "One cell of this glass, which learned potentials quenched from the melt and DFT then relaxed. One cell's values scatter about the glass's. Springs kept the hot anions from pairing. So fast a quench leaves more disorder than a real glass has, and the composition may really crystallise or unmix. VASP then calculated the cells in r²SCAN+rVV10 at one k-point, without spin. A cell counts as relaxed if no force is over 0.15 eV/Å. A learned potential proposes how the ions follow a strain or a field, and directions in which it slides are pinned. That can leave one cell's modulus a fifth too high. The moduli are Voigt's averages, an upper bound. Neighbours are counted within 1.32 times the cation's usual distance to its three nearest anions, and their means are over the cations. The mean bond length averages each kind of bond's median. The formation energy is from the elements' crystals and molecules, whose runs had their own cutoff and k-meshes, with no correction. The electrons' responses are plain r²SCAN's. The spectrum is of independent electrons on a finer mesh, with the empty bands raised by HSE06's shift. Tauc's line is fitted where α is 30,000 to 200,000 per cm, and no gap is given where it ends well below the cells' lowest transitions. The index is at 633 nm, from ε∞ in a finite field, with that spectrum's dispersion.", "check_against_measurements": {"summary": "Against measurements on dense films and bulk glasses of oxides and oxynitrides, this method's mean error, and its root-mean-square error in a change, were: density 1% low and 5% (45 cases); Young's modulus 18% low and 21% (29 cases); index 1% high and 3% (34 cases); dielectric constant κ 3% low and 37% (76 cases); Tauc gap 13% low and 23% (31 cases, and 1 with no value). Over amorphous materials of all sorts, they were 1% high and 2% for 50 bond lengths, and 1% high and 13% for 53 coordination numbers. No formation energy or thermal conductivity was compared.", "properties": {"density": {"bar": "met", "least_change_taken_as_resolved": "12%"}, "Young's modulus": {"bar": "missed, with an error in a change of 21% (23% among films), against a bar of 11% and 64% for predicting no change", "least_change_taken_as_resolved": "26%"}, "refractive index": {"bar": "missed, with an error in a change of 4.1% among films, against a bar of 3.5% and 19% for predicting no change", "least_change_taken_as_resolved": "7%"}, "dielectric constant κ": {"bar": "missed, with an error in a change of 37% (45% among films), against a bar of 15% and 90% for predicting no change", "least_change_taken_as_resolved": "57%"}, "Tauc gap": {"bar": "missed, with an error in a change of 23%, against a bar of 9% and 39% for predicting no change", "least_change_taken_as_resolved": "26%"}, "mean bond length": {"bar": "missed, with an error in a change of 2.7% among films, against a bar of 2% and 22% for predicting no change", "least_change_taken_as_resolved": "4%"}, "mean coordination number": {"bar": "missed, with an error in a change of 13% (15% among films), against a bar of 10% and 69% for predicting no change", "least_change_taken_as_resolved": "17%"}}}, "atoms_in_the_cell": {"Al": 19, "B": 21, "O": 60}, "density_g_per_cm3": 2.544, "youngs_modulus_gpa": 82.667, "mean_coordination": 3.8, "mean_bond_length_angstrom": 1.629, "formation_energy_ev_per_atom": -2.819, "static_dielectric_constant": 6.228, "refractive_index": 1.585, "tauc_gap_ev": 6.495, "bulk_modulus_gpa": 67.885, "shear_modulus_gpa": 31.867, "electronic_dielectric_constant": 2.479, "hse06_gap_between_levels_at_gamma_ev": 6.033, "failures": [], "structure_from_the_learned_potential": {"cubic_cell_side_angstrom": 10.339, "positions_angstrom": {"Al": [[4.091, 8.768, 1.406], [3.173, 3.312, 1.461], [10.201, 3.814, 4.286], [1.76, 10.072, 7.161], [4.495, 4.976, 7.032], [2.663, 9.417, 4.32], [7.519, 2.374, 4.515], [4.709, 9.687, 7.122], [9.491, 7.105, 0.255], [0.415, 1.527, 1.504], [0.284, 4.428, 1.726], [7.939, 8.472, 8.421], [9.769, 6.281, 7.494], [9.231, 10.247, 10.04], [6.461, 6.367, 0.811], [7.773, 5.089, 5.997], [8.216, 0.008, 6.72], [2.043, 2.409, 4.194], [4.697, 3.015, 4.508]], "B": [[8.476, 7.845, 5.456], [0.322, 9.018, 1.692], [7.849, 0.719, 2.054], [6.27, 7.007, 4.648], [0.155, 8.208, 3.878], [4.753, 3.223, 9.319], [10.092, 1.206, 5.698], [1.696, 5.5, 0.188], [3.791, 7.124, 3.863], [6.819, 9.073, 0.96], [2.999, 0.797, 2.158], [9.091, 3.63, 8.344], [6.938, 2.536, 8.65], [5.959, 1.357, 6.617], [0.127, 2.415, 9.661], [6.292, 6.341, 8.285], [2.299, 6.078, 8.123], [6.276, 4.923, 3.31], [3.391, 1.699, 6.782], [2.995, 8.829, 9.216], [2.829, 5.014, 4.707]], "O": [[10.136, 8.797, 0.413], [7.057, 7.947, 5.08], [6.939, 10.009, 1.937], [2.611, 0.69, 3.535], [6.252, 5.442, 7.086], [9.816, 5.006, 3.096], [1.208, 8.577, 4.637], [6.378, 10.258, 6.614], [6.188, 3.602, 3.63], [2.462, 5.76, 9.482], [0.008, 3.119, 8.488], [5.807, 5.501, 2.204], [8.601, 8.656, 6.64], [4.923, 7.164, 4.587], [4.111, 3.527, 0.102], [6.943, 2.11, 7.356], [6.478, 7.639, 7.988], [2.333, 1.712, 1.344], [3.514, 8.276, 3.109], [5.759, 8.124, 1.097], [8.865, 4.7, 7.531], [0.34, 7.925, 2.501], [8.531, 10.236, 8.434], [0.673, 2.766, 2.894], [4.051, 0.121, 1.723], [2.955, 8.384, 0.182], [9.229, 8.189, 4.315], [4.213, 9.163, 8.666], [4.354, 3.63, 8.072], [7.82, 1.567, 3.061], [2.844, 6.168, 3.966], [2.068, 4.708, 1.296], [3.34, 2.211, 5.506], [8.85, 0.891, 1.128], [1.098, 6.069, 7.525], [6.106, 5.81, 9.503], [0.232, 0.161, 6.396], [5.893, 2.447, 9.483], [1.71, 4.256, 4.768], [4.644, 1.206, 7.197], [9.15, 7.225, 8.832], [0.666, 10.231, 2.115], [2.351, 1.343, 7.514], [3.521, 3.1, 3.177], [3.267, 9.559, 5.997], [3.438, 6.268, 7.411], [5.941, 1.939, 5.29], [8.1, 3.092, 9.11], [0.355, 5.802, 0.378], [4.077, 4.6, 5.31], [0.297, 1.079, 9.829], [0.049, 3.084, 0.532], [8.859, 6.486, 5.964], [0.475, 2.23, 5.203], [8.116, 6.577, 1.068], [7.639, 9.032, 10.225], [6.778, 5.701, 4.414], [8.691, 1.191, 5.523], [8.512, 3.744, 5.081], [1.843, 8.953, 8.473]]}}, "structure_relaxed_by_dft": {"cubic_cell_side_angstrom": 10.351, "positions_angstrom": {"Al": [[4.104, 8.776, 1.427], [3.174, 3.312, 1.458], [10.217, 3.819, 4.29], [1.76, 10.092, 7.185], [4.509, 4.983, 7.027], [2.67, 9.433, 4.339], [7.526, 2.385, 4.525], [4.706, 9.705, 7.142], [9.493, 7.101, 0.235], [0.425, 1.522, 1.504], [0.281, 4.431, 1.722], [7.959, 8.482, 8.421], [9.793, 6.295, 7.486], [9.246, 10.25, 10.062], [6.444, 6.362, 0.799], [7.792, 5.109, 5.991], [8.194, 0.038, 6.746], [2.042, 2.405, 4.203], [4.697, 3.02, 4.516]], "B": [[8.481, 7.879, 5.457], [0.342, 9.013, 1.687], [7.86, 0.709, 2.072], [6.277, 7.015, 4.656], [0.16, 8.214, 3.885], [4.752, 3.231, 9.322], [10.105, 1.205, 5.709], [1.702, 5.513, 0.188], [3.798, 7.128, 3.882], [6.83, 9.072, 0.956], [3.005, 0.793, 2.166], [9.115, 3.647, 8.348], [6.958, 2.54, 8.675], [5.958, 1.362, 6.64], [0.138, 2.418, 9.666], [6.295, 6.345, 8.293], [2.313, 6.093, 8.128], [6.281, 4.933, 3.312], [3.39, 1.718, 6.802], [3.001, 8.844, 9.248], [2.826, 5.02, 4.71]], "O": [[10.141, 8.792, 0.414], [7.06, 7.964, 5.079], [6.95, 10.008, 1.938], [2.609, 0.688, 3.548], [6.269, 5.442, 7.082], [9.831, 5.009, 3.098], [1.218, 8.585, 4.641], [6.366, 10.267, 6.611], [6.195, 3.608, 3.64], [2.47, 5.782, 9.494], [0.016, 3.125, 8.494], [5.799, 5.516, 2.21], [8.6, 8.698, 6.644], [4.925, 7.147, 4.611], [4.087, 3.526, 0.083], [6.972, 2.066, 7.395], [6.499, 7.64, 8.0], [2.339, 1.711, 1.348], [3.539, 8.294, 3.133], [5.767, 8.125, 1.087], [8.892, 4.715, 7.527], [0.349, 7.924, 2.505], [8.549, 10.255, 8.454], [0.667, 2.76, 2.893], [4.061, 0.117, 1.735], [2.96, 8.396, 0.204], [9.24, 8.22, 4.314], [4.224, 9.174, 8.692], [4.367, 3.63, 8.061], [7.814, 1.55, 3.085], [2.837, 6.182, 3.979], [2.068, 4.709, 1.296], [3.343, 2.217, 5.515], [8.874, 0.88, 1.149], [1.108, 6.087, 7.53], [6.075, 5.811, 9.506], [0.242, 0.164, 6.408], [5.905, 2.472, 9.504], [1.711, 4.251, 4.763], [4.642, 1.211, 7.221], [9.169, 7.235, 8.828], [0.695, 10.231, 2.097], [2.346, 1.353, 7.53], [3.527, 3.099, 3.176], [3.265, 9.581, 6.019], [3.461, 6.279, 7.419], [5.952, 1.982, 5.329], [8.12, 3.115, 9.116], [0.355, 5.812, 0.378], [4.076, 4.604, 5.311], [0.295, 1.077, 9.844], [0.059, 3.086, 0.529], [8.866, 6.516, 5.972], [0.473, 2.233, 5.206], [8.109, 6.551, 1.025], [7.655, 9.039, 10.233], [6.799, 5.712, 4.409], [8.699, 1.202, 5.539], [8.526, 3.753, 5.084], [1.847, 8.971, 8.499]]}}, "run_times": ["melt and quench on the learned potential PET-MAD-S 1.6 (with VASP's single points, to correct its pressure), 6 runs (100 atoms): 4,226 to 9,264 s each on 4 vCPUs (AMD EPYC, Intel Xeon).", "r²SCAN+rVV10 relaxation in VASP, 6 runs (100 atoms): 205 to 340 s each on 16 vCPUs (AMD EPYC, Intel Xeon).", "r²SCAN response to a field in VASP, 4 runs (100 atoms): 858 to 3,098 s each on 16 vCPUs (AMD EPYC).", "r²SCAN+rVV10 force constants in VASP, 4 runs (100 atoms): 497 to 556 s each on 16 vCPUs (AMD EPYC, Intel Xeon).", "r²SCAN+rVV10 elastic constants in VASP, 6 runs (100 atoms): 532 to 1,058 s each on 16 vCPUs (AMD EPYC, Intel Xeon).", "HSE06 levels in VASP, 4 runs (100 atoms): 98 to 154 s each on 16 vCPUs (AMD EPYC).", "r²SCAN optical spectrum in VASP, 4 runs (100 atoms): 373 to 1,036 s each on 16 vCPUs (AMD EPYC).", "r²SCAN response to a field in VASP (again, by damped steps, as the Born charges had missed their sum rule) (100 atoms): 1,241 s on 16 vCPUs (AMD EPYC)."]}